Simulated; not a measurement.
{"formula": "LaAu3Sn2", "space_group": "Immm", "property": "optical response and colour of a metal", "method": {"name": "r²SCAN", "program": "dft", "known_error": "In our tests on 21 metals, its reflectance near 633 nm missed the measured one by 4 percentage points in the median, but by 19 to 28 in copper, TiN and AuAl₂, and in an earlier test by 38 in VN."}, "notes": ["The spectrum is that of independent particles, without local fields or spin–orbit coupling. The free electrons' damping isn't calculated, but taken as 0.1 eV. The transitions between bands are smeared by 0.1 eV, and their lifetimes, which would smooth peaks and dips, are left out.", "A reflectance is a flat surface's at normal incidence, and the colour is that of its mirror reflection in daylight. They and ε are means over polarisations. The film is free-standing and has that mean ε, and the sunlight is AM1.5G. The sphere is far smaller than the wavelength, and a value for a range is a mean over photon energy.", "r²SCAN puts the filled d bands of Au too high, so any transitions from them begin too low, in a true metal by some tenths of an eV. r²SCAN misplaces the f levels of La, so the transitions from or to them are unreliable.", "The lowest plasmon is taken as the first energy at which ε₁ rises through zero with an ε₂ under 2, or under 5 if that zero is sharp. The strongest peak of energy loss can lie far higher. Over 8 eV ε₁ often grazes zero, so the plasmon can be many eV wide, and another zero could have counted. Its energy hasn't been tested against measurement."], "values": {"unscreened_plasma_energy_of_free_electrons_eV": 3.58, "least_unscreened_plasma_energy_over_polarisations_eV": 2.75, "polarisation_of_plasmon_and_onset": "along a", "lowest_plasmon_eV": 11.51, "interband_onset_eV": null, "reflectance_percent": {"450 nm": 54, "550 nm": 61, "633 nm": 67, "650 nm": 68}, "permittivity_at_633_nm": {"ε1": -12, "ε2": 20}, "interband_ε2": {"0.5 eV": 68, "0.75 eV": 46, "1 eV": 45, "1.25 eV": 49, "1.5 eV": 38, "2 eV": 18, "3 eV": 9.8, "5 eV": 6.6}, "plasmonic_quality_−ε1/ε2_at_633_nm": 0.61, "colour_CIELAB": {"L*": 83, "a*": 1, "b*": 7, "C*": 7}, "sunlight_absorbed_by_an_opaque_piece_percent": 36, "daylight_through_a_10_nm_film_percent": 26, "width_of_hyperbolic_range_eV": 0.0, "absorption_of_a_small_sphere_in_water_um2_per_um3": {"400 to 700 nm": 19, "700 to 1350 nm": 3.6}, "mean_interband_ε2_from_800_to_2500_nm": 48}, "structure": {"cell": {"a": 4.848, "b": 7.784, "c": 14.956}, "sites": [["La", "4i", 0, 0, 0.1393], ["Au", "4g", 0, 0.3256, 0], ["Au", "8l", 0, 0.2278, 0.3137], ["Sn", "4h", 0, 0.3134, 0.5], ["Sn", "4j", 0.5, 0, 0.3245]], "relaxed_in": "r²SCAN", "starting_structure": "a calculated one from the Alexandria database"}, "ground_state": {"method": "r²SCAN", "program": "dft", "energy_above_hull_meV_per_atom": 39, "magnetic_order": "none"}, "notes_on_the_results": {"notes": ["The free electrons' plasma energy is 3.58 eV (4.5 along a, 3.3 along b and 2.7 along c). The plasmon is given for light polarised along a, where the crystal conducts best. With the transitions between bands, the lowest plasmon lies at 11.51 eV, where that polarisation's ε₁ rises through zero and ε₂, with the free electrons' part, is 1.0.", "For light polarised along a, the ε₂ of the transitions between bands is already over 1 at 0.3 eV, the lowest energy that is looked at, so no onset is given. A clear window, in which it stays under 1 just above the plasmon, is looked for only where the plasmon lies under 5 eV.", "At 633 nm, depending on the polarisation, it reflects 69% along a, 63% along b and 70% along c, a contrast of 7 points.", "The absorption of a small sphere of it in water has no strong, clear peak between 0.5 and 5 eV, but rises to 78 μm² per μm³ by 5 eV. The sphere's plasmon needs ε₁ near −3.5 and a small ε₂.", "From 0.34 eV to 1.31 eV, ε₁ is negative for one polarisation and positive for another, and that is the widest of several such stretches. But to count as hyperbolic it has to be larger in size than ε₂ in both, and no such range is 0.05 eV wide. Within that stretch it comes nearest at 0.87 eV, where ε is −26 + 39i along a, 1.4 + 37i along b and 35 + 53i along c."]}, "run_times": {"this_property": ["r²SCAN single point with independent-particle optics (12 atoms, 243 k-points, 200 bands, k·p interpolation between the k-points): 3.9 min on 4 vCPUs (AMD EPYC)."]}}